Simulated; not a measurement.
{"formula": "LaCo2GeP", "space_group": "I4mm", "property": "Bader charges", "method": {"name": "r²SCAN, with Bader's analysis of the density", "program": "our DFT code", "known_error": "In our tests on over 100 crystals, our DFT code's and VASP's mean charges of an element differed by 0.01 e in the median, and by about 0.3 e at most, in perchlorates, where our DFT code's match a calculation with all the electrons."}, "notes": ["A Bader charge is not an oxidation state: in a salt it's usually smaller, and in an alloy it also counts how the atoms share the space.", "Our own script averages the atoms' charges, and gives any maximum of the density on a bond between two like atoms of a non-metal or metalloid to those atoms.", "Electrons between the atoms, as in an electride, count as an atom's unless the density has a maximum there.", "The remaining notes are on the crystal's structure and ground state.", "r²SCAN can give a metal moments that are too large, or that the real one lacks, and can choose the wrong order."], "structure": {"cell": {"a": 4.034, "c": 10.037}, "sites": [["La", "2a", 0, 0, 0], ["Co", "4b", 0, 0.5, 0.2392], ["Ge", "2a", 0, 0, 0.3585], ["P", "2a", 0, 0, 0.6433]], "relaxed_in": "r²SCAN", "starting_structure": "a calculated one from the Open Quantum Materials Database"}, "values": {"mean_charges_e": {"La": 1.53, "Co": -0.09, "Ge": -0.46, "P": -0.89}, "mean_basin_volumes_Å3": {"La": 20.4, "Co": 12.7, "Ge": 18.1, "P": 17.9}}, "ground_state": {"method": "r²SCAN", "program": "our DFT code", "energy_above_hull_meV_per_atom": 0, "magnetic_order": "ferromagnetic"}, "run_times": {"this_property": ["Our DFT code, r²SCAN single point with Bader charges (5 atoms, 1,152 k-points, spin-polarised): 71 s on 4 vCPUs (AMD EPYC)."]}}